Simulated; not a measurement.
{"formula": "Ca2RuN2", "space_group": "C2/m", "property": "altermagnetism and spin splitting", "method": {"name": "r²SCAN", "program": "dft", "known_error": "Its classing of a given order agreed with a second analysis for all 137 antiferromagnets in our tests, so it is as sure as the calculated order and structure."}, "notes": ["The remaining notes are on the crystal's structure and ground state.", "r²SCAN can give a metal moments that are too large, or that the real one lacks, and can choose the wrong order."], "caution": "The crystal's structure or ground state is in some doubt; see the notes after the results.", "values": {"is_altermagnet": false, "largest_spin_moment_within_a_sphere_μB": 0.68}, "structure": {"cell": {"a": 10.937, "b": 4.949, "c": 6.662, "beta": 118.84}, "sites": [["Ca", "4i", 0.0299, 0, 0.2677], ["Ca", "4i", 0.3211, 0, 0.8886], ["Ru", "4i", 0.3657, 0, 0.3752], ["N", "4i", 0.1833, 0, 0.1114], ["N", "4i", 0.4882, 0, 0.7175]], "relaxed_in": "r²SCAN", "starting_structure": "a calculated one from the Alexandria database"}, "ground_state": {"method": "r²SCAN", "program": "dft", "energy_above_hull_meV_per_atom": 84, "magnetic_order": "antiferromagnetic"}, "notes_on_the_results": {"notes": ["In the calculated order, spins are parallel out to 2.59 Å, and opposed in all of the Ru–Ru pairs at 4.40 Å and in none at 4.95 Å. The real crystal's pattern can be another.", "It isn't an altermagnet, since a translation takes one spin's atoms to the other's, which makes the two spins' bands the same at every k-point. None of the orders that were searched is one.", "The remaining notes are on the crystal's structure and ground state.", "The ground state leaves out spin–orbit coupling, which is strong on Ru, and can change or remove the moments, and with them the order and any gap."]}}